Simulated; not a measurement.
{"formula": "LaPd2P", "space_group": "Cmcm", "property": "optical response and colour of a metal", "method": {"name": "r²SCAN", "program": "dft", "known_error": "In our tests on 21 metals, its reflectance near 633 nm missed the measured one by 4 percentage points in the median, but by 19 to 28 in copper, TiN and AuAl₂, and in an earlier test by 38 in VN."}, "notes": ["The spectrum is that of independent particles, without local fields or spin–orbit coupling. The free electrons' damping isn't calculated, but taken as 0.1 eV. The transitions between bands are smeared by 0.1 eV, and their lifetimes, which would smooth peaks and dips, are left out.", "A reflectance is a flat surface's at normal incidence, and the colour is that of its mirror reflection in daylight. They and ε are means over polarisations. The film is free-standing and has that mean ε, and the sunlight is AM1.5G. The sphere is far smaller than the wavelength, and a value for a range is a mean over photon energy. The dip is the lowest clear local minimum from 390 to 750 nm, and its place is only rough.", "r²SCAN misplaces the f levels of La, so the transitions from or to them are unreliable.", "The lowest plasmon is taken as the first energy at which ε₁ rises through zero with an ε₂ under 2, or under 5 if that zero is sharp. The strongest peak of energy loss can lie far higher. Over 8 eV ε₁ often grazes zero, so the plasmon can be many eV wide, and another zero could have counted. Its energy hasn't been tested against measurement."], "structure": {"cell": {"a": 4.106, "b": 18.438, "c": 4.155}, "sites": [["La", "4c", 0, 0.1089, 0.25], ["Pd", "4c", 0, 0.4529, 0.25], ["Pd", "4c", 0, 0.7522, 0.25], ["P", "4c", 0, 0.3237, 0.25]], "relaxed_in": "r²SCAN", "starting_structure": "a calculated one from the Alexandria database"}, "values": {"unscreened_plasma_energy_of_free_electrons_eV": 3.38, "least_unscreened_plasma_energy_over_polarisations_eV": 3.03, "polarisation_of_plasmon_and_onset": "along c", "lowest_plasmon_eV": 12.9, "interband_onset_eV": null, "reflectance_percent": {"450 nm": 41, "550 nm": 39, "633 nm": 41, "650 nm": 43}, "permittivity_at_633_nm": {"ε1": 2.5, "ε2": 10}, "dip_in_reflectance": {"wavelength_nm": 600, "reflectance_percent": 37}, "interband_ε2": {"0.5 eV": 65, "0.75 eV": 29, "1 eV": 19, "1.25 eV": 11, "1.5 eV": 11, "2 eV": 10, "3 eV": 11, "5 eV": 7.1}, "colour_CIELAB": {"L*": 69, "a*": 1, "b*": -2, "C*": 2}, "sunlight_absorbed_by_an_opaque_piece_percent": 50, "daylight_through_a_10_nm_film_percent": 38, "width_of_hyperbolic_range_eV": 0.0, "absorption_of_a_small_sphere_in_water_um2_per_um3": {"400 to 700 nm": 16, "700 to 1350 nm": 9.4}, "mean_interband_ε2_from_800_to_2500_nm": 22}, "ground_state": {"method": "r²SCAN", "program": "dft", "energy_above_hull_meV_per_atom": 122, "magnetic_order": "none"}, "notes_on_the_results": {"notes": ["The free electrons' plasma energy is 3.38 eV (3.0 along a, 3.2 along b and 3.8 along c). The plasmon is given for light polarised along c, where the crystal conducts best. That polarisation's ε₁ first rises through zero at 1.29 eV, but with an ε₂ of 10 that is too damped to count as a plasmon. The lowest zero that is sharp, or has little loss, is the plasmon at 12.90 eV.", "Up to 8 eV, the mean ε₂ of the transitions between bands has a local peak of 13 at 3.2 eV. For light polarised along c, the ε₂ of the transitions between bands is already over 1 at 0.3 eV, the lowest energy that is looked at, so no onset is given. A clear window, in which it stays under 1 just above the plasmon, is looked for only where the plasmon lies under 5 eV.", "At 633 nm, by axis, ε is 5.5 + 10i along a, −1.3 + 8.6i along b and 3.4 + 12i along c. Depending on the polarisation, it reflects 37% along a, 43% along b and 42% along c, a contrast of 6 points.", "Between 0.5 and 5 eV, a small sphere of it in water absorbs with its most prominent peak at 1.98 eV, where its cross-section for each volume is 16 μm² per μm³ and ε is −0.71 + 8.2i for the polarisation that absorbs most. By 5 eV that cross-section has risen further, to 51. The sphere's plasmon needs ε₁ near −3.5 and a small ε₂.", "From 5.39 eV to 7.42 eV, ε₁ is negative for one polarisation and positive for another, and that is the widest of several such stretches. But to count as hyperbolic it has to be larger in size than ε₂ in both, and no such range is 0.05 eV wide. Within that stretch it comes nearest at 6.12 eV, where ε is 0.27 + 5.9i along a, −1.0 + 5.8i along b and 0.95 + 5.4i along c."]}, "run_times": {"this_property": ["r²SCAN single point with independent-particle optics (8 atoms, 432 k-points, 144 bands, k·p interpolation between the k-points): 2.7 min on 4 vCPUs (Intel Xeon)."]}}